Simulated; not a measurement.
{"formula": "ZrSeS", "space_group": "P3m1", "property": "the band gap in LAK, TASK, mTASK or HLE17, semilocal stand-ins for a hybrid", "method": {"name": "a meta-GGA made for gaps, starting from the crystal as relaxed in r²SCAN+rVV10", "program": "VASP 6.6.1", "settings": {"functional": "TASK"}, "run_in": "TASK", "in_general": "Each meta-GGA is self-consistent on the ground state's structure and magnetic order, without spin–orbit coupling. Against measured gaps, our mean signed errors for s–p semiconductors and for insulators over 4.5 eV were: TASK +0.1 and −0.5 eV, mTASK +0.4 and +0.5, LAK −0.2 and −2.4, HLE17 −0.3 and −1.7, and r²SCAN −0.6 and −2.5. All were low for oxides with empty d shells, and TASK averaged −0.7 in oxides and fluorides. VASP gives the levels, and our own scripts find the band edges. Any check in GPAW calls Libxc through a wrapper of our own for LAK and HLE17, and makes some of its PAW files afresh.", "caveats": ["Real crystals have S and Se mixed at random. This is an ordered model, with S on one side of each layer and Se on the other."]}, "structure": {"cell": {"a": 3.731, "c": 6.029}, "sites": [["Zr", "1a", 0, 0, 0], ["Se", "1b", "1/3", "2/3", 0.2686], ["S", "1c", "2/3", "1/3", 0.7697]], "relaxed_in": "r²SCAN+rVV10", "starting_structure": "a calculated one from the Materials Project"}, "values": {"band_gap_in_TASK_in_eV": 1.39, "excess_of_the_least_direct_gap_over_the_band_gap_in_TASK_in_eV": 0.61}, "notes_on_the_results": {"notes": ["Band gap in TASK, by VASP, on the structure that r²SCAN+rVV10 gave: 1.39 eV, indirect, from Γ to L. The least direct gap is 1.99 eV, at Γ.", "Band gap in r²SCAN+rVV10 itself, by our DFT code in the ground state: 0.91 eV, indirect, from Γ to L."]}, "run_times": {"this_calculation": ["VASP, TASK ground state and band-edge search (3 atoms, 288 k-points): 20 s on 16 vCPUs (AMD EPYC)."]}}